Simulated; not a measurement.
{"formula": "SrPdPt3B", "space_group": "P6/mmm", "property": "optical response and colour of a metal", "method": {"name": "r²SCAN", "program": "dft", "known_error": "In our tests on 21 metals, its reflectance near 633 nm missed the measured one by 4 percentage points in the median, but by 19 to 28 in copper, TiN and AuAl₂, and in an earlier test by 38 in VN."}, "notes": ["The spectrum is that of independent particles, without local fields or spin–orbit coupling. The free electrons' damping isn't calculated, but taken as 0.1 eV. The transitions between bands are smeared by 0.1 eV, and their lifetimes, which would smooth peaks and dips, are left out.", "A reflectance is a flat surface's at normal incidence, and the colour is that of its mirror reflection in daylight. They and ε are means over polarisations. The film is free-standing and has that mean ε, and the sunlight is AM1.5G. The sphere is far smaller than the wavelength, and a value for a range is a mean over photon energy.", "The lowest plasmon is taken as the first energy at which ε₁ rises through zero with an ε₂ under 2, or under 5 if that zero is sharp."], "structure": {"cell": {"a": 5.524, "c": 7.586}, "sites": [["Sr", "1a", 0, 0, 0], ["Sr", "1b", 0, 0, 0.5], ["Pd", "2c", "1/3", "2/3", 0], ["Pt", "6i", 0.5, 0, 0.3012], ["B", "2d", "1/3", "2/3", 0.5]], "relaxed_in": "r²SCAN", "starting_structure": "a guess, made by putting other elements into another crystal's structure, and relaxing or resizing it with learned potentials"}, "values": {"unscreened_plasma_energy_of_free_electrons_eV": 3.94, "least_unscreened_plasma_energy_over_polarisations_eV": 3.88, "polarisation_of_plasmon_and_onset": "none, as they are those of the mean ε", "lowest_plasmon_eV": null, "interband_onset_eV": null, "reflectance_percent": {"450 nm": 50, "550 nm": 57, "633 nm": 55, "650 nm": 56}, "permittivity_at_633_nm": {"ε1": -1.8, "ε2": 18}, "interband_ε2": {"0.5 eV": 61, "0.75 eV": 51, "1 eV": 34, "1.25 eV": 33, "1.5 eV": 29, "2 eV": 19, "3 eV": 12, "5 eV": 4.6}, "plasmonic_quality_−ε1/ε2_at_633_nm": 0.1, "colour_CIELAB": {"L*": 80, "a*": -2, "b*": 5, "C*": 5}, "sunlight_absorbed_by_an_opaque_piece_percent": 40, "daylight_through_a_10_nm_film_percent": 25, "width_of_hyperbolic_range_eV": 0.0, "absorption_of_a_small_sphere_in_water_um2_per_um3": {"400 to 700 nm": 17, "700 to 1350 nm": 5.0}, "mean_interband_ε2_from_800_to_2500_nm": 41}, "ground_state": {"method": "r²SCAN", "program": "dft", "energy_above_hull_meV_per_atom": 0, "magnetic_order": "none"}, "notes_on_the_results": {"notes": ["The free electrons' plasma energy is 3.94 eV (3.9 across c and 4.1 along c). The mean ε₁ first rises through zero at 5.37 eV, but with an ε₂ of 4.1 that is too damped to count as a plasmon. With such a loss a zero counts only if its width is under a fifth of its energy, and this one's width is more than that energy. The mean ε has no plasmon up to 24 eV.", "Up to 8 eV, the mean ε₂ of the transitions between bands has a local peak of 65 at 0.6 eV. It is already over 1 at 0.3 eV, the lowest energy that is looked at, so no onset is given.", "At 633 nm, by axis, ε is 1.6 + 19i across c and −8.5 + 16i along c. Depending on the polarisation, it reflects 52% across c and 63% along c, a contrast of 11 points.", "The absorption of a small sphere of it in water has no strong, clear peak between 0.5 and 5 eV, but rises to 89 μm² per μm³ by 5 eV. The sphere's plasmon needs ε₁ near −3.5 and a small ε₂.", "From 2.57 eV to 3.12 eV, ε₁ is negative for one polarisation and positive for another, and that is the widest of several such stretches. But to count as hyperbolic it has to be larger in size than ε₂ in both, and no such range is 0.05 eV wide. Within that stretch it comes nearest at 2.80 eV, where ε is 0.95 + 13i across c and −7.0 + 11i along c."]}, "run_times": {"this_property": ["r²SCAN single point with independent-particle optics (12 atoms, 384 k-points, 196 bands, k·p interpolation between the k-points): 3.0 min on 4 vCPUs (AMD EPYC)."]}}